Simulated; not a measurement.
{"formula": "MoF3", "space_group": "R-3c", "property": "Raman spectrum", "method": {"name": "harmonic modes at Γ, from force constants by displacements in r²SCAN+U, and Raman tensors by perturbation theory in PBEsol, with Placzek's formula for a powder's areas at 532 nm and 300 K, off resonance", "program": "The DFT code, with our own scripts for the modes, their symmetries and their areas", "known_error": "In our tests on 11 magnets with a gap, ten of them with a U, half of 62 measured Raman lines were met within 1.2%, and nine in ten within 3.8%."}, "notes": ["Strongest means of largest area. Widths aren't calculated, and a narrow line may stand taller.", "At third order the DFT code takes a magnet only in a GGA without a U, whose gap is usually far too narrow, and the response may then be several times too large. So the lines' areas, the permittivity and any longitudinal frequency are unsettled, and nothing that rests on them counts as a value.", "Only a few kinds of bond are examined in naming a mode's motion, so it may also stretch others.", "Scattering by magnons is left out.", "The remaining notes are on the crystal's structure and ground state.", "The gap in r²SCAN+U may be too narrow, but a U on Mo or W can also open a gap in a crystal that is really a metal.", "r²SCAN+U can choose the wrong magnetic order, or give one to a crystal that really has none."], "caution": "Some of these results are doubtful; see the notes after them.", "structure": {"cell": {"a": 5.187, "c": 14.612}, "sites": [["Mo", "6b", 0, 0, 0], ["F", "18e", 0.3591, 0, 0.25]], "relaxed_in": "r²SCAN+U (U = 2.7 eV on Mo)", "starting_structure": "a measured one from the Crystallography Open Database"}, "values": {"lines_allowed_by_symmetry": 4, "strongest_line_cm-1": null, "strongest_line_percent_of_area": null, "strongest_line_efficiency_1e-9_per_cm_per_sr": null, "total_efficiency_1e-9_per_cm_per_sr": null, "lines": [{"frequency_cm-1": 123, "symmetry": "Eg", "area_percent_of_strongest": null, "kinetic_energy_and_motion": "F 100%"}, {"frequency_cm-1": 246, "symmetry": "A1g", "area_percent_of_strongest": null, "kinetic_energy_and_motion": "F 100%"}, {"frequency_cm-1": 262, "symmetry": "Eg", "area_percent_of_strongest": null, "kinetic_energy_and_motion": "F 100%"}, {"frequency_cm-1": 521, "symmetry": "Eg", "area_percent_of_strongest": null, "kinetic_energy_and_motion": "F 100%; stretches Mo–F"}], "optical_modes_by_where_symmetry_allows_them": {"Raman": "A1g + 3Eg", "infrared": "2A2u + 4Eu", "neither Raman nor infrared": "2A1u + 2A2g"}, "mean_electronic_permittivity_in_PBEsol": null}, "ground_state": {"method": "r²SCAN+U", "program": "dft", "energy_above_hull_meV_per_atom": 0, "magnetic_order": "antiferromagnetic"}, "notes_on_the_results": {"notes": ["By the unsettled areas, the line of largest area, at 262 cm⁻¹ and of symmetry Eg, has an efficiency of 3257 × 10⁻⁹ per cm and steradian, and 74% of the area of all the lines. Together, they have 4380 × 10⁻⁹ per cm and steradian.", "With a least direct gap of only 1.58 eV in PBEsol, the Raman strengths are rough, and in our test a gap of 1.2 eV gave ZnO the wrong strongest line. They grow fast as a gap narrows, so any error in the gap shows in them, and a laser of 2.33 eV that is near the real gap, or above it, gives other strengths, by resonance.", "A separate calculation of its harmonic spectrum, by frozen waves, found no imaginary mode at its own wavevectors."]}, "run_times": {"this_property": ["r²SCAN+U finite-difference Γ-point phonons with their ground state (8 atoms, 108 k-points, spin-polarised): 66 s on 16 vCPUs (AMD EPYC).", "PBEsol single point, 3 runs (8 atoms, spin-polarised): from 5 s to 9 s (both of those: 108 k-points) on 4 vCPUs (Intel Xeon), summing to 21 s.", "PBEsol DFPT Raman tensors and χ⁽²⁾ with their ground state (8 atoms, 5×5×5 k-mesh, 6×6×6 k-mesh for the field's response in a reduced basis, spin-polarised): 2.9 min on 16 vCPUs (AMD EPYC).", "PBEsol single point with band energies, 4 runs (8 atoms, 7×7×7 k-mesh, spin-polarised): from 8 s (bands at 15 k-points) to 17 s (bands at 92 k-points) on 4 vCPUs (Intel Xeon), summing to 49 s.", "Together these used 69 vCPU-minutes."]}}